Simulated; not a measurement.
{"formula": "BaAg2TiS4", "space_group": "I222", "property": "surface energy and band edges", "of": {"face": "(0 0 1)", "termination": "Ag, with 2 S at 0.14 Å beneath it as cut"}, "method": {"name": "r²SCAN on a slab, with HSE06 for the band edges that are marked so", "program": "dft", "known_error": "In our tests on ten faces, ionisation energies were on average 0.4 eV off in HSE06 and 0.8 in r²SCAN, and up to 1.1 and 1.7 too low (MgO), and seven faces' affinities 0.3 and 0.4 eV off on average, and up to 0.9 and 1.2; the surface energy is untested."}, "notes": ["The cut breaks 8.5 Ag–S (2.86 Å) and 8.5 Ba–S (3.32 Å) bonds per nm², for the two new faces together.", "The slab is bare and stoichiometric. A learned potential (PET-OMat) chose its cut and starting positions, from which r²SCAN relaxed it, with its middle held. A reconstruction may have been missed.", "The remaining notes are on the crystal's structure and ground state.", "r²SCAN puts Cu's and Ag's filled d levels too high, so such a compound's gap is typically 0.6 to 1.1 eV too narrow, and can close."], "values": {"surface_energy_J_per_m2": 0.32, "ionisation_energy_eV": 4.91, "electron_affinity_eV": 4.32, "ionisation_energy_hse06_eV": 5.2, "electron_affinity_hse06_eV": 3.94, "gap_at_face_eV": 0.59, "tensile_surface_stress_averaged_over_directions_N_per_m": 0.9, "outer_atoms_move_out_from_slab_middle_A": {"Ag": -0.22}}, "structure": {"cell": {"a": 6.551, "b": 7.21, "c": 8.194}, "sites": [["Ag", "4i", 0, 0, 0.3199], ["Ba", "2b", 0.5, 0, 0], ["Ti", "2d", 0, 0.5, 0], ["S", "8k", 0.1892, 0.3102, 0.837]], "relaxed_in": "r²SCAN", "starting_structure": "a calculated one from the Alexandria database", "slab": {"atoms": 40, "thickness_A": 20.5, "surface_cell": {"a": 6.55, "b": 7.21, "gamma": 90.0}}}, "ground_state": {"method": "r²SCAN", "program": "dft", "energy_above_hull_meV_per_atom": 2, "magnetic_order": "none"}, "run_times": {"this_property": ["The learned potential PET-OMat, first guess at the structure, which DFT may not use (8 atoms): 10 s on 4 vCPUs (Intel Xeon).", "The learned potential PET-OMat, screening and relaxations of candidate slabs, 3 runs (at most 128 atoms): from 28 s (1 face) to 5.1 min (12 faces) on 16 vCPUs (AMD EPYC), summing to 6.8 min.", "r²SCAN relaxation in a fixed cell, 5 runs (cell with vacuum): from 35 s (24 atoms, 12 k-points, 5 steps) to 2.0 min (48 atoms, 12 k-points, 7 steps) on 16 vCPUs (Intel Xeon), summing to 5.3 min.", "r²SCAN single point, 7 runs: from 31 s (24 atoms, 6 k-points, cell with vacuum) to 79 s (24 atoms, 20 k-points, cell with vacuum) on 4 vCPUs (Intel Xeon), summing to 5.9 min.", "r²SCAN single point, 3 runs (cell with vacuum): from 41 s (40 atoms, 20 k-points) to 57 s (48 atoms, 15 k-points) on 16 vCPUs (Intel Xeon), summing to 2.4 min.", "r²SCAN single point with band energies, 2 runs (40 atoms, 20 k-points, bands at 16 k-points, cell with vacuum): 69 to 80 s each on 16 vCPUs (Intel Xeon).", "r²SCAN single point with band energies, 2 runs (8 atoms, bands at 1 k-point): 14 s (108 k-points) and 16 s (96 k-points) on 4 vCPUs (Intel Xeon).", "HSE06 single point, 3 runs: from 27 s (8 atoms, 96 k-points) to 94 s (24 atoms, 6 k-points, cell with vacuum) on 16 vCPUs (Intel Xeon), summing to 3.4 min.", "Together these used 5.9 vCPU-hours.", "These runs were for 3 cuts of its faces together."]}}